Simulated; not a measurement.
{"formula": "Ga3Al2P3S3", "space_group": "Pmm2", "property": "point defect", "of": {"defect": "C on P's site", "site": ["P", "2g", 0, 0.1737, 0.2393]}, "method": {"name": "r²SCAN supercell at one k-point, searched from several starting structures in PBEsol, corrected for its size, and set against HSE06's band edges", "program": "VASP 6.6.1, with our DFT code for the band edges and the permittivity, and pydefect 0.10.1 for the correction", "known_error": "Twenty-four acceptors' levels were 0.26 eV from measured ones on average, and mostly too deep; formation energies were 0.5 eV off for Schottky and Frenkel pairs, nearly all in halides, and a like calculation of neutral oxygen vacancies was 0.8 eV off."}, "notes": ["Charges from +1 to −1 were calculated, in a supercell of 66 atoms whose images lie 10.8 Å apart. There, at one mean-value k-point, away from Γ, VASP relaxed nine defect structures with PBEsol, and then, with r²SCAN, the best at each charge that the defect held. A relaxation stops, often at its first step in the second functional, once it is predicted to gain under 4 meV more in the first or 8 meV in the second, and that gain is counted. One that runs out of steps may have up to 50 meV left. The size correction (after Kumagai and Oba) uses a static permittivity of 8.6 to 10.1 by axis. Of two sites it is on the one that is lowest at a charge of −1, by 0.01 eV in PBEsol. Its other charges were started only there, and on another site its levels may differ.", "Only the nearest neighbours are listed, so longer bonds may be left out.", "The remaining notes are on the crystal's structure and ground state.", "The gap in r²SCAN is typically 20 to 30% too narrow, by our tests."], "caution": "Some of these results are doubtful; see the notes after them.", "values": {"stable_charges": null, "transition_levels": null, "formation_energy_with_fermi_level_at_valence_band_top_eV": null, "formation_energy_with_fermi_level_in_mid_gap_eV": null}, "structure": {"cell": {"a": 3.784, "b": 11.364, "c": 5.423}, "sites": [["Ga", "1a", 0, 0, 0], ["Ga", "2h", 0.5, 0.1678, 0.492], ["Al", "2g", 0, 0.344, 0.9824], ["P", "1c", 0.5, 0, 0.7445], ["P", "2g", 0, 0.1737, 0.2393], ["S", "1b", 0, 0.5, 0.2175], ["S", "2h", 0.5, 0.3362, 0.7348]], "relaxed_in": "r²SCAN", "starting_structure": "a calculated one, made by putting other elements into a structure from the Materials Project or the Crystallography Open Database and relaxing it with the learned potential PET-OMat"}, "ground_state": {"method": "r²SCAN", "program": "our DFT code", "energy_above_hull_meV_per_atom": 37, "magnetic_order": "none"}, "notes_on_the_results": {"notes": ["The band edges are HSE06's, by our DFT code, 2.7 eV apart. Aligned by the mean electrostatic potential, HSE06's valence-band top lies 0.35 eV below r²SCAN's, and its conduction-band bottom 0.11 eV above r²SCAN's, whose gap is 2.21 eV with the supercell's settings. Unless it is said below, a deep level stays put while those edges move, so its depth changes by that edge's shift.", "The defect's levels aren't settled, since at a charge of +1 the whole cell rearranged. Started from the same rearrangement, the perfect supercell gains nothing that matters in PBEsol, so the rearrangement is the defect's own, and reaches too far for this cell.", "The study goes on without counting those runs of the defect, so none of the numbers below is settled. That leaves no calculated state at a charge of +1, though one there may be stable. It may lie far lower, so any formation energy below may be far too high, and any charge beyond those that were calculated is a guess. As the Fermi level rises through the gap, the defect's charge goes from 0 to −1. (0/−1) lies 0.59 eV above the valence-band top and 2.08 eV below the conduction-band bottom: its hole traps itself on a pair of S that were 3.81 Å apart. That comes from the closed shell's own orbital, counted from the band edge, which avoids the self-interaction that spreads such a carrier. This level moves with that edge, so HSE06's shift is no part of its depth.", "At a charge of −1, it has 1 Al at 2.01 Å and 3 Ga at 2.02 to 2.04 Å, where P had 3 Ga at 2.35 Å and 1 Al at 2.39 Å. At a charge of 0 the defect has the trapped hole. It is shared by two S, which close from 3.81 to 3.20 Å and hold 50% and 37% of its orbital.", "Formation energy, not settled: 1.11 eV with the Fermi level in mid-gap (1.86 eV at the valence-band top and −0.22 eV at the conduction-band bottom), under the conditions of growth that favour the defect most, with chemical potentials, counted from the elements at 0 K, of 0.00 eV for C and −0.92 eV for P, in equilibrium with elemental C, solid Al₂S₃ from the Materials Project, solid GaP from the Materials Project, solid GaS from the Materials Project and solid Al₄CS₄ from our own calculations. Where the energy is below zero, the defect would form until it had moved the Fermi level. These energies put the crystal 37 meV per atom above its competing phases of other formulas, so it is taken as level with them, which narrows the chemical potentials' range or fixes them.", "At a charge of 0 the defect can capture an electron from the conduction-band bottom, which frees 2.08 eV. Its luminescence isn't settled, since its levels aren't, so these numbers are only for information. The atoms then move, by 2.8 amu^½ Å in mass-weighted distance, and give 0.55 eV to phonons, so the emission peaks at 1.53 eV. Of that relaxation, 0.08 eV is the correction for the cell's size, mostly for the ions' polarisation beyond it. The motion and its forces are only those within the cell. By the forces that set off that motion, the phonons' mean energy is 39 meV, and so the Huang–Rhys factor is 14. That makes the band 0.35 eV wide at half its height in the cold, and 0.43 eV at 300 K. The two states' parabolas cross 1.1 eV up, which is the classical barrier to capture without light. Any error in HSE06's gap passes into these energies.", "At a charge of +1 at least one starting structure didn't settle, or rearranged the whole cell, and is left out.", "These further numbers aren't settled. A state at a charge of +1 isn't counted, since the whole cell rearranged. If it is counted, then by r²SCAN's own states, at +1 and −1, without the trapped one, the uncounted state at a charge of +1 misses being stable by 1.10 eV."]}, "run_times": {"this_property": ["Our DFT code, r²SCAN single point (11 atoms, 40 k-points): 10 s on 4 vCPUs (Intel Xeon).", "Our DFT code, HSE06 single point with band energies (11 atoms, 36 k-points, bands at 4 k-points): 73 s on 16 vCPUs (Intel Xeon).", "Our DFT code, r²SCAN single point with band energies (11 atoms, 96 k-points, bands at 4 k-points): 18 s on 4 vCPUs (Intel Xeon).", "Our DFT code, r²SCAN DFPT Γ-point phonons, permittivity and Born charges with their ground state (11 atoms, 64 k-points, further k-points of its own for the field's response): 59 s on 16 vCPUs (Intel Xeon).", "pydefect, finite-size charge corrections, 18 runs: 2 to 5 s each on 4 vCPUs (AMD EPYC), summing to 52 s.", "Its runs, timed or not, include those on the perfect crystal, and any on an element, but not those behind its hull of competing phases."]}}